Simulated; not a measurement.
{"formula": "HgSb4S8", "space_group": "C2/m", "property": "relaxed structure and ground state", "method": {"name": "AM05", "program": "VASP 6.6.1", "in_general": "The crystal is relaxed with density functional theory in VASP, a plane-wave PAW code, using AM05, a GGA functional, with spin. DFT starts from a learned potential's guess (PET-MAD or PET-OMat) where that lies near the starting structure, and from the starting structure too where the guess goes far. A few collinear magnetic orders are tried wherever a moment survives, and the relaxation keeps the starting symmetry unless such an order lowers it. All this is at 0 K, for perfectly ordered crystals, without zero-point energy, spin–orbit coupling, a Hubbard U or long-range dispersion forces. VASP gives the energies, forces and stresses, and our own optimiser moves the atoms and the cell, with the stress corrected for the finite cutoff."}, "values": {"volume_Å3_per_atom": 23.98, "density_g_per_cm3": 5.03, "band_gap_eV": 1.0, "least_direct_gap_eV": 1.35, "magnetic_order": "none"}, "structure": {"cell": {"a": 15.117, "b": 3.904, "c": 11.648, "beta": 114.92}, "sites": [["Hg", "2a", 0, 0, 0], ["Sb", "4i", 0.3352, 0, 0.1485], ["Sb", "4i", 0.3701, 0, 0.5717], ["S", "4i", 0.0266, 0, 0.8157], ["S", "4i", 0.0747, 0, 0.5546], ["S", "4i", 0.2252, 0, 0.3651], ["S", "4i", 0.305, 0, 0.9227]], "relaxed_in": "AM05", "starting_structure": "a measured one from the Crystallography Open Database", "before_relaxation": {"space_group": "C2/c", "cell": {"a": 21.426, "b": 3.995, "c": 30.154, "beta": 104.26}, "sites": [["Hg", "4a", 0, 0, 0], ["Hg", "4e", 0, 0.4966, 0.25], ["Sb", "8f", 0.0747, 0.062, 0.8695], ["Sb", "8f", 0.0751, 0.4411, 0.1194], ["Sb", "8f", 0.2133, 0.435, 0.0423], ["Sb", "8f", 0.2137, 0.1015, 0.7917], ["S", "8f", 0.0394, 0.0128, 0.6727], ["S", "8f", 0.0387, 0.4879, 0.4226], ["S", "8f", 0.0936, 0.0013, 0.5595], ["S", "8f", 0.0937, 0.4915, 0.3101], ["S", "8f", 0.1814, 0.4673, 0.2278], ["S", "8f", 0.1817, 0.0138, 0.978], ["S", "8f", 0.2224, 0.0226, 0.6487], ["S", "8f", 0.2219, 0.4866, 0.8986]]}}, "measured": ["The calculation began from the structure of COD 9017849 (Borisov et al., Crystallography Reports 55, 224, 2010)."], "notes_on_the_results": {"notes": ["Relaxed HgSb₄S₈: space group C2/m, 13 atoms in the primitive cell, 23.98 Å³ per atom, 5.03 g/cm³", "The crystal began in space group C2/c with 52 atoms in the primitive cell, and ended within 0.03 Å of this higher symmetry.", "Neighbours: Hg has 2 S at 2.34 Å (180° apart) [4 more S at 3.33 Å]. Sb1 and Sb2 have 5 S at 2.47 to 2.77 Å. S1 has 1 Hg at 2.34 Å and 2 Sb at 2.76 Å. S2 has 1 S at 2.07 Å and 2 Sb at 2.77 Å. S3 and S4 have 3 Sb at 2.47 to 2.74 Å. The shortest Sb–Sb distance is 3.83 Å and Hg–Hg 3.90 Å.", "The strongest bonds, judged by their lengths, form layers, and the shortest contact between those is S–S at 3.41 Å.", "DFT ends in this structure both from the starting structure and from a learned potential's guess.", "Elemental S couldn't be calculated in AM05, so there is no formation energy.", "Magnetism: no moments survive from a start with parallel spins.", "Band gap (AM05): 1.00 eV, indirect, from a point near k = (0.98, 0.22, −0.43) to a point near k = (0.6, 0, −0.13). The least direct gap is 1.35 eV, at Γ. Here k is in the reciprocal axes of the conventional cell."]}, "run_times": {"this_calculation": ["The learned potential PET-MAD, first guess at the structure, which DFT may not use (52 atoms): 16 s on 4 vCPUs (Intel Xeon).", "VASP, AM05 single point, 2 runs (52 atoms, 12 k-points, spin-polarised, light settings): 3.1 to 5.3 h each on 32 vCPUs.", "VASP, AM05 single point (13 atoms, 24 k-points, spin-polarised, light settings): 51 s on 16 vCPUs (AMD EPYC).", "The learned potential PET-OMat, finite-difference Hessian to precondition DFT's relaxation, 5 runs: from 10 s (13 atoms) to 20 s (52 atoms) on 4 vCPUs, summing to 73 s.", "VASP, AM05 relaxation, 3 runs (52 atoms): from 41 min (20 k-points, 3 steps) to 79 min (12 k-points, 8 steps) on 32 vCPUs, summing to 3.3 h.", "VASP, AM05 relaxation, 2 runs (13 atoms): 1.9 min (24 k-points, 4 steps) and 2.5 min (80 k-points, 3 steps) on 16 vCPUs (AMD EPYC).", "VASP, AM05 single point with band energies (13 atoms, 36 k-points, bands at 210 k-points): 7.3 min on 16 vCPUs (AMD EPYC).", "Together these used 376 vCPU-hours."]}}